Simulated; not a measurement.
{"formula": "Mg3Sb2", "space_group": "Ia-3", "property": "spin–orbit splittings at the band edges", "method": {"name": "r²SCAN with spin–orbit coupling", "program": "dft", "known_error": "In our tests on 11 semiconductors with no atom heavier than tellurium, r²SCAN's split-off energies were typically 5% under the measured ones (in Carrier and Wei, arXiv:cond-mat/0403409), while its gaps are usually too narrow, and its spin splittings have had only one test against measurement (Sakano et al., arXiv:1205.3005)."}, "notes": ["The bands, and so the gap, were made self-consistent with spin–orbit coupling, with no atom moved.", "The crystal has an inversion, which with time reversal keeps every level twofold, so no band's spins are split.", "The remaining notes are on the crystal's structure and ground state.", "The gap in r²SCAN+rVV10 is typically 20 to 30% too narrow, by our tests.", "With spin–orbit coupling a gap in r²SCAN+rVV10 is usually too narrow, so it needn't be nearer the real one than the gap without."], "caution": "Some of these results are doubtful; see the notes after them.", "values": {"r²SCAN_gap_without_the_coupling_eV": 1.61, "r²SCAN_gap_with_the_coupling_eV": 1.41, "valence_top_at": "Γ", "conduction_bottom_at": "Γ", "valence_spin_splitting_meV": 0, "valence_spin_splitting_coefficient_α_eV_Å": 0, "conduction_spin_splitting_meV": 0, "conduction_spin_splitting_coefficient_α_eV_Å": 0}, "measured": ["Measured on Mg3Sb2 (α, P-3m1): band gap 0.82 eV (298 K).", "Measured on Mg3Sb2 (hexagonal, P-3m1): band gap 0.82 eV.", "Measured on Mg3Sb2 (P-3m1): band gap 0.8 eV."], "structure": {"cell": {"a": 13.268}, "sites": [["Mg", "48e", 0.1099, 0.1334, 0.6279], ["Sb", "8a", 0, 0, 0], ["Sb", "24d", 0.2662, 0, 0.25]], "relaxed_in": "r²SCAN+rVV10", "starting_structure": "a calculated one from the Materials Project"}, "ground_state": {"method": "r²SCAN+rVV10", "program": "dft", "energy_above_hull_meV_per_atom": 0, "magnetic_order": "none"}, "notes_on_the_results": {"notes": ["Without the coupling, the valence edge at Γ is a threefold level. With it, the second pair of levels there lies under 1 meV lower than the first, and the third 594 meV lower. The closest fit to one threefold level has a split-off energy of 594 meV. That doesn't count as a value, since without the coupling another level lies 396 meV lower, and the coupling here may be strong enough to mingle the two.", "Without the coupling, the conduction edge isn't a threefold level that lies clear of the other bands, so it gets no split-off energy.", "The remaining notes are on the crystal's structure and ground state.", "The ground state's band edges weren't searched for again with spin–orbit coupling, so its gap with that may be too wide."]}, "run_times": {"this_property": ["r²SCAN single point (40 atoms, 2×2×2 k-mesh): 24 s on 4 vCPUs (Intel Xeon).", "r²SCAN single point (40 atoms, 32 k-points): 17 s on 16 vCPUs (Intel Xeon).", "r²SCAN single point with band energies (40 atoms, 2×2×2 k-mesh, bands at 8 k-points): 17 s on 16 vCPUs (Intel Xeon).", "r²SCAN single point with band energies (40 atoms, 2×2×2 k-mesh, bands at 2 k-points): 29 s on 4 vCPUs (Intel Xeon).", "r²SCAN+SOC single point with band energies (40 atoms, 2×2×2 k-mesh, with a search for the band edges over many further k-points): 69 s on 16 vCPUs (Intel Xeon).", "Together these used 31 vCPU-minutes."]}}